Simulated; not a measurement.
{"formula": "MgCr2O4", "space_group": "Fd-3m", "property": "relaxed structure and ground state", "method": {"name": "BLYP", "program": "dft", "in_general": "The crystal is relaxed with density functional theory in a plane-wave PAW code, using BLYP, a GGA functional, with spin. DFT starts from a learned potential's guess (PET-MAD or PET-OMat) where that lies near the starting structure, and from the starting structure too where the guess goes far. A few collinear magnetic orders are tried wherever a moment survives, and the relaxation keeps the starting symmetry unless such an order lowers it. All this is at 0 K, for perfectly ordered crystals, without zero-point energy, spin–orbit coupling, a Hubbard U or long-range dispersion forces."}, "structure": {"origin_choice": 2, "cell": {"a": 8.46}, "sites": [["Mg", "8a", 0.125, 0.125, 0.125], ["Cr", "16d", 0.5, 0.5, 0.5], ["O", "32e", 0.2609, 0.2609, 0.2609]], "relaxed_in": "BLYP", "starting_structure": "a measured one from the Crystallography Open Database", "before_relaxation": {"space_group": "Fd-3m", "origin_choice": 2, "cell": {"a": 8.327}, "sites": [["Mg", "8a", 0.125, 0.125, 0.125], ["Cr", "16d", 0.5, 0.5, 0.5], ["O", "32e", 0.2589, 0.2589, 0.2589]]}}, "values": {"volume_Å3_per_atom": 10.81, "density_g_per_cm3": 4.22, "formation_energy_eV_per_atom": -2.406, "band_gap_eV": 1.84, "least_direct_gap_eV": 1.84, "magnetic_order": "antiferromagnetic", "net_spin_moment_μB_per_formula_unit": 0.0, "largest_atomic_spin_moment_μB": 2.37}, "measured": ["Measured at an unlisted temperature: a = 8.329 Å (Tarantino et al., IUCrJ, 2016; COD 1543900). The relaxed volume is 4.8% larger. In the measured cell, the relaxed fractional coordinates put every atom within 0.01 Å of its measured place.", "The calculation began from the structure of COD 1533115 (Ehrenberg et al., Powder Diffraction 17, 230, 2002)."], "notes_on_the_results": {"notes": ["Relaxed MgCr₂O₄: space group Fd-3m, 14 atoms in the primitive cell, 10.81 Å³ per atom, 4.22 g/cm³", "Neighbours: Mg has 4 O at 1.99 Å [MgO₄ tetrahedron]. Cr has 6 O at 2.03 Å [CrO₆ octahedron, angles 85 to 95°]. O has 1 Mg at 1.99 Å and 3 Cr at 2.03 Å. The shortest Cr–Cr distance is 2.99 Å, Mg–Cr 3.51 Å and Mg–Mg 3.66 Å.", "Formation energy: −2.406 eV per atom, from hcp Mg (space group P6_3/mmc), antiferromagnetic bcc Cr (space group Im-3m) and O₂ molecules.", "Magnetism: antiferromagnetic, with no net moment. Spins are opposed in 2/3 of the Cr–Cr pairs at 2.99 Å. The spins form (210) layers 0.9 Å apart, two up and two down. The moments within atomic spheres, whose radii are about 0.4 of each atom's shortest bond and so grow with it, are Cr ±2.37 μB.", "This is the lowest state found from six collinear starts. On the structure relaxed from parallel spins, rougher runs with fewer k-points give the states these energies in meV per Cr, by the share of Cr–Cr pairs that are opposed: this order (2/3 at 3.00 Å and 1/3 at 5.20 Å), −56; 2/3 at 3.00 Å and 2/3 at 5.20 Å, −52; half at 3.00 Å and half at 5.20 Å, −40; 1/3 at 3.00 Å and 2/3 at 5.20 Å, −29; parallel, 0. With each relaxed and with the full k-points, this state lies 62 meV per Cr below parallel spins. The list leaves out the state without moments, which lies at +1338.", "This order strains the crystal by up to 0.4% and shifts atoms by up to 0.02 Å, which is averaged out in the structure above.", "Band gap (BLYP): 1.84 eV, direct. That is in the zone of the magnetic cell, which is twice as large as the crystal's primitive cell and folds its bands."]}, "run_times": {"this_calculation": ["The learned potential PET-OMat, first guess at the structure, which DFT may not use (14 atoms): 10 s on 4 vCPUs (Intel Xeon).", "BLYP single point, 9 runs: from 3 s (14 atoms, 4×4×4 k-mesh, light settings) to 9 s (28 atoms, 32 k-points, spin-polarised, light settings) on 4 vCPUs (AMD EPYC), summing to 45 s.", "BLYP single point (28 atoms, 150 k-points, spin-polarised): 15 s on 16 vCPUs (AMD EPYC).", "BLYP relaxation (14 atoms, 5×5×5 k-mesh, spin-polarised, 5 steps): 6 s on 4 vCPUs (AMD EPYC).", "BLYP relaxation, 2 runs (28 atoms, 36 k-points, spin-polarised, 5 steps): 12 to 14 s each on 16 vCPUs (AMD EPYC).", "BLYP single point with band energies, 3 runs (28 atoms, 150 k-points, spin-polarised): from 13 s (bands at 23 k-points) to 23 s (bands at 65 k-points) on 16 vCPUs, summing to 55 s.", "Together these used 30 vCPU-minutes."]}}